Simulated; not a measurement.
{"conductor": "RuAl (CsCl type)", "boundary": "Σ5 (210)[001] symmetric tilt boundary", "disorientation_deg": 36.9, "series": ["The resistance of grain boundaries in RuAl (CsCl type): symmetric tilt about [001]", "The resistance of grain boundaries in RuAl (CsCl type): symmetric tilt about [11-2]", "The resistance of grain boundaries in RuAl (CsCl type): the misorientation of the (310) twin, on other planes through [001]", "The resistance of the Σ5 (210)[001] symmetric tilt boundary in cubic conductors"], "method": "Landauer transmission at zero bias between two semi-infinite perfect crystals, from plane-wave PAW DFT in our DFT code, in r²SCAN, PBEsol and LAK (the meta-GGA of Lebeda, Aschebrock and Kümmel), all on one structure. The junction's potential comes from a slab of 158 atoms, with about 15 Å or more of each crystal, k-points that span 38 Å or more, a Gaussian smearing of 0.1 eV and no search for lower electronic states. The program then solved that slab again with Fermi–Dirac occupations at 300 K, on k-points that it chose for an error of 1% in the resistance (162 inequivalent ones in r²SCAN, where the table of runs counts the first run's). Each crystal's potential comes from a bulk run of its own. The plane waves fade out smoothly around 450 eV in r²SCAN, 360 eV in PBEsol and 570 eV in LAK. The conductance per area, G, is averaged over the electrons' energies at 300 K, with the atoms at rest, and is summed over 289 inequivalent k-points in r²SCAN, which the program refined. With G₁ and G₂ the perfect crystals' ballistic conductances, the specific resistance is 1/G − (1/G₁ + 1/G₂)/2, a formula that takes the arriving electrons' directions to be randomised. 1 fΩ m² is 10⁻¹⁵ Ω m².", "structure_found_by": "The clean boundary is flat, ordered and at 0 K. 1,671 trials on interatomic potentials, ranked by the learned potential PET-MAD, proposed its forms, at the crystal's own composition. r²SCAN relaxed the best in a periodic bicrystal, whose boundaries are about 12 Å apart, and this is the lowest that ended soundly, or the simplest that ties with it. It was then set between two perfect crystals at r²SCAN's lattice, which were held at the offset of that bicrystal's grains, and r²SCAN relaxed the 24 Å between them again, in a slab with about 7 Å or more of each.", "tests": "On 15 ordered grain boundaries in 11 conductors, 25 Å of each crystal in the slab changed the resistance by at most 0.5%. Relaxing a region about 10 Å thicker around each of those boundaries changed its resistance by at most 2%. As a second code, SIESTA with TBtrans repeated 200 of our smaller ordered boundaries in PBEsol, on the same structures and by the same formula. Of those, 95 had a guest, and 183 were drawn at random. It gave no result on 2 more. Our DFT code's whole resistance differed from SIESTA's by a median 1.3%, and by at most 20%.", "lab_check": "We found no usable measurement of the resistance of a boundary or fault in such a compound. On elemental metals' clean boundaries this method missed its lab check, as in earlier studies, since real polycrystals resisted up to several times as much.", "doubts": ["Some of these results are doubtful; see the notes after them."], "results": {"r²SCAN": {"specific_resistance_fOhm_m2": 1.81, "conductance_per_fOhm_m2": 0.3914, "perfect_crystal's_ballistic_conductance_per_fOhm_m2": 1.34, "percent_of_channels_reflected": 70.7, "program's_estimate_of_the_k_sum's_error_in_the_conductance_percent": 0.8}, "PBEsol": {"specific_resistance_fOhm_m2": 1.7, "conductance_per_fOhm_m2": 0.408, "perfect_crystal's_ballistic_conductance_per_fOhm_m2": 1.34, "percent_of_channels_reflected": 69.5, "program's_estimate_of_the_k_sum's_error_in_the_conductance_percent": 0.8}, "LAK": {"specific_resistance_fOhm_m2": 1.94, "conductance_per_fOhm_m2": 0.3709, "perfect_crystal's_ballistic_conductance_per_fOhm_m2": 1.33, "percent_of_channels_reflected": 72.1, "program's_estimate_of_the_k_sum's_error_in_the_conductance_percent": 0.8}}, "range_across_methods_as_percent_of_their_mean": 13.2, "resistivity_that_one_such_boundary_across_a_line_every_10_nm_would_add_uOhm_cm": {"r²SCAN": 18.1, "PBEsol": 17.0, "LAK": 19.4}, "copper_calculated_likewise": {"boundary": "Σ5 (210)[001] symmetric tilt boundary", "specific_resistance_fOhm_m2": {"r²SCAN": 0.142, "PBEsol": 0.14, "LAK": 0.146}, "this_boundary's_over_that": {"r²SCAN": 13, "PBEsol": 12, "LAK": 13}}, "the_boundary": {"about": "In r²SCAN, for the clean boundary in the periodic bicrystal. A bond joins unlike atoms within 3.23 Å. An atom is disturbed if its neighbours lie, as a root mean square, over a tenth of the shortest bond from their places in either grain.", "lattice_constants_A": [2.983, 2.983, 2.983], "energy_J_m2": 1.198, "excess_volume_A3_per_A2": 0.22, "repeat's_area_A2": 39.8, "the_boundary's_plane_is": "no mirror or glide plane", "disturbed_atoms_per_nm2": 40.2, "net_bonds_missing_per_nm2": 15.1, "shortest_distances_A": {"bicrystal": {"Al–Al": 2.62, "Al–Ru": 2.42, "Ru–Ru": 2.56}, "bulk": {"Al–Al": 2.98, "Al–Ru": 2.58, "Ru–Ru": 2.98}}}, "its_electrons": {"method": "r²SCAN", "percent_reflected_at_0.15_eV_below_the_Fermi_level_at_it_and_0.15_eV_above": [69, 71, 72]}, "structure": {"repeat_in_the_plane_A": [[2.983, 0.0, 0.0], [0.0, 13.3405, 0.0]], "lower_crystal": {"fills_the_heights_below_A": -0.251, "vectors_A": [[2.983, 0.0, 0.0], [0.0, 6.6703, 0.0], [0.0, -2.6681, 1.3341]], "atoms_A": [["Ru", 0.0, 11.815, 3.417], ["Al", 1.492, 11.148, 5.418]]}, "atoms_between_A": [["Al", 1.492, 8.482, 0.077], ["Al", 1.492, 1.808, 0.079], ["Ru", 0.0, 3.81, 0.742], ["Ru", 0.0, 10.483, 0.747], ["Al", 1.492, 5.816, 1.417], ["Al", 1.492, 12.478, 1.429], ["Ru", 0.0, 1.141, 2.079], ["Ru", 0.0, 7.823, 2.077], ["Al", 1.492, 3.152, 2.739], ["Al", 1.492, 9.826, 2.744], ["Ru", 0.0, 11.814, 3.448], ["Ru", 0.0, 5.154, 3.416], ["Al", 1.492, 0.482, 4.087], ["Al", 1.492, 7.168, 4.067], ["Ru", 0.0, 9.178, 4.749], ["Ru", 0.0, 2.491, 4.734], ["Al", 1.492, 11.135, 5.504], ["Al", 1.492, 4.488, 5.419], ["Ru", 0.0, 6.518, 6.058], ["Ru", 0.0, 13.151, 6.083], ["Al", 1.492, 1.829, 6.72], ["Al", 1.492, 8.506, 6.723], ["Ru", 0.0, 3.815, 7.426], ["Ru", 0.0, 10.417, 7.551], ["Al", 1.492, 5.83, 7.973], ["Al", 1.492, 12.49, 8.046], ["Ru", 0.0, 1.174, 8.726], ["Ru", 0.0, 7.793, 8.814], ["Al", 1.492, 3.09, 9.453], ["Al", 1.492, 9.717, 9.695], ["Ru", 0.0, 5.182, 9.949], ["Ru", 0.0, 11.845, 10.054], ["Al", 1.492, 0.554, 10.586], ["Ru", 1.492, 7.146, 10.794], ["Ru", 0.0, 2.474, 11.738], ["Al", 1.492, 4.548, 11.802], ["Al", 1.492, 11.33, 11.891], ["Ru", 0.0, 9.342, 12.096], ["Al", 1.492, 7.545, 13.188], ["Al", 1.492, 0.877, 13.169], ["Ru", 0.0, 5.466, 13.546], ["Ru", 0.0, 12.17, 13.624], ["Al", 1.492, 10.126, 14.282], ["Al", 1.492, 3.494, 14.31], ["Ru", 0.0, 1.545, 14.987], ["Ru", 0.0, 8.18, 15.031], ["Al", 1.492, 6.156, 15.634], ["Al", 1.492, 12.858, 15.655], ["Ru", 0.0, 10.859, 16.285], ["Ru", 0.0, 4.198, 16.291], ["Al", 1.492, 8.884, 17.013], ["Al", 1.492, 2.214, 16.996], ["Ru", 0.0, 6.866, 17.644], ["Ru", 0.0, 0.205, 17.641], ["Al", 1.492, 4.864, 18.298], ["Al", 1.492, 11.539, 18.289], ["Ru", 0.0, 9.547, 18.993], ["Ru", 0.0, 2.874, 18.986], ["Al", 1.492, 7.532, 19.645], ["Al", 1.492, 0.86, 19.641], ["Ru", 0.0, 12.199, 20.307], ["Ru", 0.0, 5.529, 20.312], ["Al", 1.492, 10.202, 20.995], ["Al", 1.492, 3.529, 20.992], ["Ru", 0.0, 1.522, 21.646], ["Ru", 0.0, 8.193, 21.647], ["Al", 1.492, 12.858, 22.309], ["Al", 1.492, 6.189, 22.312], ["Ru", 0.0, 4.187, 22.995], ["Ru", 0.0, 10.859, 22.996]], "upper_crystal": {"fills_the_heights_above_A": 23.315, "vectors_A": [[-2.983, 0.0, 0.0], [0.0, -6.6703, 0.0], [0.0, 2.6681, 1.3341]], "atoms_A": [["Ru", 2.983, 1.526, 14.977], ["Al", 1.492, 2.193, 16.978]]}}, "notes_on_the_results": {"doubts": ["In the transmission's longer slab r²SCAN leaves a force of 0.16 eV/Å on a relaxed atom."]}, "run_times": ["r²SCAN relaxation between two leads, in our DFT code (110 atoms): 31 s on one H200.", "r²SCAN transmission in our DFT code (158 atoms): 285 s on one H200.", "PBEsol transmission in our DFT code (158 atoms): 192 s on one H200.", "LAK transmission in our DFT code (158 atoms): 300 s on one H200."]}